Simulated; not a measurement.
{"property": "adsorption energy", "adsorbate": "pyrrole", "adsorbate_name": "pyrrole", "adsorbate_formula": "C4H5N", "surface": "α-quartz SiO₂(0001) with 9.7 geminal silanols per nm²", "series": ["Adsorption of aromatic rings on α-quartz SiO₂(0001) with 9.7 geminal silanols per nm², changing the ring", "Adsorption of pyrrole on hydroxylated SiO₂, changing its form and face"], "definition": "The energy of the slab with one adsorbate, less those of the relaxed clean slab and the free adsorbate, so that a negative one means binding. It has no zero-point, thermal or spin–orbit term.", "method": "Plane-wave PAW DFT, with a dipole correction and Gaussian smearing of 0.01 eV, extrapolated to none. r²SCAN+rVV10 relaxed the slabs at a cutoff of 570 eV with the Γ point. rev-vdW-DF2, RPBE-D3, HSE06-D3 and ωB97M-V are self-consistent single points on those structures, at 510 eV (570 for ωB97M-V). D3 is the dftd3 library's, with zero damping for RPBE and Becke–Johnson damping for HSE06. The free adsorbate is in a box, at Γ, relaxed from a conformer that the learned potential OrbMol chose. The DFT code's cutoffs are the middle of a smooth edge, and its single points have its search for lower electronic states. The slab's runs have no spin, and that with the adsorbate was tested for a magnetic state.", "slab": "The slab was cut from the bulk crystal, with five planes of Si. Its lowest layers are held at the bulk's places, and their cut bonds are capped with OH. Its top was annealed with the learned potential PET-MAD-S 1.6, and r²SCAN+rVV10 then chose among several forms. Its cell has 35 Si, 84 O and 28 H, and one adsorbate on one side, which is 0.70 per nm².", "search": "The learned potential PET-MAD with D3 and another learned potential proposed poses from 240 starts and 48 further moves. DFT took a few steps in 10 trials, and went on to relax 4. The search was for the whole molecule, and didn't look for its reactions, whose products may lie much lower. Starts were put in contact, so a barrier may lie between the gas and a structure here.", "known_errors": "Against 14 measured energies of small molecules on hydroxylated silica, r²SCAN+rVV10 failed our check. It missed them by 0.51 eV on average (95% of their mean), mostly binding too strongly, and changes between like cases by 0.30 eV (326%). The other methods' errors in the energies were 83% in rev-vdW-DF2, 78% in RPBE-D3, 101% in HSE06-D3 and 93% in ωB97M-V. All but one of those cases set a powder against the best site of a small patch of glass, which has deep hollows and strained Si. They leave out additions across a Si–O bond, by a rule made after the first results. On quartz, the one crystal, r²SCAN+rVV10's error was 5%. In 76 adsorptions of molecules on silicon and, less often, its oxide and nitride, mostly weak ones, the mean differences from our values corrected to CCSD(T) were 8% (0.05 eV) for r²SCAN+rVV10, 10% for rev-vdW-DF2, 12% for ωB97M-V, 15% for RPBE-D3 and 17% for HSE06-D3. In 70 random cases, two searches that were at least as thorough as this one differed by over 0.05 eV in five (by up to 1.2 eV, or about 50%), and in a sixth only one of them found a minimum with the molecule whole. So a lower structure is missed in a few per cent or more. In 25 cases, 1.3 to 2 times the area moved the energy by 0.02 eV on average (1%), and 0.19 at most. In 27 cases on nine crystalline faces, a slab half as thick again moved it by 0.01 eV on average (1%) and 0.08 at most, but on rutile TiO₂(110) the thickness moved it by up to 0.3 eV (12%).", "adsorption_energy_eV": {"r²SCAN+rVV10": -0.51, "rev-vdW-DF2": -0.43, "RPBE-D3": -0.43, "HSE06-D3": -0.51, "ωB97M-V": -0.48}, "agreement": "The 5 functionals agree on the sign. They span 0.08 eV, or 16% of r²SCAN+rVV10's value.", "log10_of_the_desorption_rate_per_s": {"about": "Only an estimate, which takes the binding energy for the barrier. Its prefactor of 1e16 per second is assumed, and could be off by two or three powers of ten. Each 0.1 eV of error in the energy is about another, and r²SCAN+rVV10 mostly binds too strongly, so the true rate is probably higher, and may lie outside the range. A reaction may come first.", "150 °C": {"r²SCAN+rVV10": 10, "range_over_the_functionals": [10, 11]}, "300 °C": {"r²SCAN+rVV10": 12, "range_over_the_functionals": [12, 12]}}, "in_r²SCAN+rVV10": {"geometry": {"about": "A bond here is a distance within 0.4 Å of the sum of two covalent radii, or 0.3 Å with H.", "binding": "No atom of it is within bonding distance of the surface. It donates 1 hydrogen bond.", "hydrogen_bonds_ang": [{"adsorbate N–H···O": 2.13}], "height_of_its_lowest_N_over_the_outermost_O_ang": 2.22, "largest_move_in_the_slab_but_for_H_ang": {"O": 0.3}, "shortest_distance_to_its_periodic_images_ang": 8.87}, "parts_of_the_energy_eV": {"straining_the_slab": 0.27, "straining_the_adsorbate": 0.01, "joining_the_two_in_those_shapes": -0.79}, "rVV10's_term_within_the_whole_eV": -0.22, "bader_charges_e": {"net_on_the_adsorbate's_atoms": 0.05, "at_its_closest_bonds_before_and_after": {"adsorbate H (which had bonds to 1 N)": [0.42, 0.47], "surface O (which had bonds to 1 H and 1 Si)": [-1.47, -1.48]}}, "dipole_of_the_free_adsorbate_debye": 1.89, "shift_of_the_vacuum_level_on_adsorption_eV": -0.14, "structure": {"about": "In Å, from the slab's nearest atom, with z along the outward normal.", "cell_ang": [[12.878, 0.0, 0.0], [-6.439, 11.153, 0.0], [0.0, 0.0, 30.0]], "adsorbate": ["C 3.97 0.94 2.81", "C 3.56 2.29 2.98", "C 2.26 2.38 2.52", "N 1.89 1.14 2.09", "C 2.92 0.26 2.25", "H 4.93 0.52 3.07", "H 4.13 3.09 3.42", "H 1.58 3.21 2.47", "H 1.02 0.91 1.63", "H 2.81 -0.78 1.98"], "nearest_atoms_of_the_slab": ["O 0.00 0.00 0.00", "H 3.67 2.96 0.95", "H 0.10 1.82 -0.29", "H 3.73 -1.68 -0.06", "O 0.52 2.69 -0.27", "H -0.95 -0.22 -0.05", "O 4.69 -1.51 0.00", "O 1.73 -2.07 -0.31", "O 4.01 3.33 0.12", "H 5.06 0.26 -0.07", "Si 0.98 -0.83 -1.03", "H 1.33 -2.95 -0.14", "O 2.21 0.12 -1.48", "O 5.50 1.09 -0.32"]}}, "orbital_levels_from_the_vacuum_eV": {"about": "A thin slab's edges differ from a thick crystal's, and may be those of either face. An empty level within 1.2 eV of the vacuum is left out.", "r²SCAN+rVV10": {"clean_slab_over_the_whole_zone": {"highest_filled": -8.37, "lowest_empty": -1.91}, "free_adsorbate": {"highest_filled": -5.29}, "with_the_adsorbate_on_the_mesh": {"highest_filled": -5.83, "lowest_empty": -1.77, "shares_of_those_on_the_adsorbate": [0.94, 0.01]}}, "HSE06": {"clean_slab_over_the_whole_zone": {"highest_filled": -9.29, "lowest_empty": -1.64}, "free_adsorbate": {"highest_filled": -5.79}, "with_the_adsorbate_on_the_mesh": {"highest_filled": -6.29, "lowest_empty": -1.5, "shares_of_those_on_the_adsorbate": [0.94, 0.02]}}}, "runs_below": "They are those on the slab with its adsorbate, and any that ran out of memory. The references' had like inputs, and are left out with their warnings. The first steps were stopped after six on purpose, which the DFT code can call a failure.", "run_times": ["relaxations with a learned potential, and not DFT (157 atoms): 41 s on one shared H100.", "search for poses with the learned potential PET-MAD-S 1.6.0 and D3 (157 atoms): 2,099 s on 16 vCPUs (AMD EPYC).", "r²SCAN+rVV10 first steps from several poses in the DFT code, 3 runs (157 atoms): 260 to 893 s each on 8 vCPUs (Intel Xeon).", "r²SCAN+rVV10 relaxation, 4 runs (157 atoms): 176 to 268 s each on 8 vCPUs (AMD EPYC, Intel Xeon).", "r²SCAN+rVV10 single point (157 atoms): 183 s on 8 vCPUs (AMD EPYC).", "rev-vdW-DF2 and RPBE single points (157 atoms): 80 s on 8 vCPUs (Intel Xeon).", "HSE06 single point (157 atoms): 797 s on 8 vCPUs (Intel Xeon).", "run in the DFT code that needed more memory: 369 s on 8 vCPUs (AMD EPYC).", "ωB97M-V single point (157 atoms): 621 s on 16 vCPUs (Intel Xeon)."]}